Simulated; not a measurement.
{"formula": "Cu7ZnAl4", "space_group": "P-1", "property": "electric field gradients and quadrupole couplings", "method": {"name": "r²SCAN", "program": "dft", "known_error": "In our tests on 74 crystals, 83 quadrupole couplings of various elements lay typically 10% from the measured ones, and within 25% four times in five, though small ones can be far off."}, "notes": ["The gradients are for atoms at rest. Vzz is the tensor's principal value of largest size. A coupling is the size of eQVzz/h, for the isotope's tabulated quadrupole moment Q (Stone, IAEA, INDC(NDS)-0833, 2021). A site's number counts its element's sites in the structure's order."], "caution": "Some of these results are doubtful; see the notes after them.", "values": {"sites": {"Cu1": {"Vzz_1e21_V_per_m2": 2.75, "asymmetry": 0.14, "Vzz_axis": "at 45° to its shortest bond (to Zn)", "isotope": "63Cu", "quadrupole_coupling_size_MHz": 14.6, "highest_NQR_line_MHz": 7.35}, "Cu2": {"Vzz_1e21_V_per_m2": 1.99, "asymmetry": 0.4, "Vzz_axis": "at 64° to its shortest bond (to Cu)", "isotope": "63Cu", "quadrupole_coupling_size_MHz": 10.6, "highest_NQR_line_MHz": 5.44}, "Cu3": {"Vzz_1e21_V_per_m2": -1.27, "asymmetry": 0.6, "Vzz_axis": "towards a neighbouring Cu", "isotope": "63Cu", "quadrupole_coupling_size_MHz": 6.77, "highest_NQR_line_MHz": 3.58}, "Cu4": {"Vzz_1e21_V_per_m2": 2.5, "asymmetry": 0.57, "Vzz_axis": "at 73° to its shortest bond (to Cu)", "isotope": "63Cu", "quadrupole_coupling_size_MHz": 13.3, "highest_NQR_line_MHz": 7.01}, "Zn": {"Vzz_1e21_V_per_m2": -1.85, "asymmetry": 0.36, "isotope": "67Zn", "quadrupole_coupling_size_MHz": 5.47, "highest_NQR_line_MHz": 1.6}, "Al1": {"Vzz_1e21_V_per_m2": -0.96, "asymmetry": 0.42, "isotope": "27Al", "quadrupole_coupling_size_MHz": 3.4, "highest_NQR_line_MHz": 0.989}, "Al2": {"Vzz_1e21_V_per_m2": 0.55, "asymmetry": 0.53, "isotope": "27Al", "quadrupole_coupling_size_MHz": 1.95, "highest_NQR_line_MHz": 0.557}}}, "structure": {"cell": {"a": 5.076, "b": 5.305, "c": 6.111, "alpha": 75.65, "beta": 81.79, "gamma": 72.32}, "sites": [["Cu", "1a", 0, 0, 0], ["Cu", "2i", 0.1762, 0.3262, 0.6653], ["Cu", "2i", 0.252, 0.505, 0.9854], ["Cu", "2i", 0.4028, 0.8394, 0.6529], ["Zn", "1d", 0.5, 0, 0], ["Al", "2i", 0.0886, 0.1892, 0.324], ["Al", "2i", 0.3292, 0.6473, 0.3238]], "relaxed_in": "r²SCAN", "starting_structure": "a calculated one from the Alexandria database"}, "ground_state": {"method": "r²SCAN", "program": "dft", "energy_above_hull_meV_per_atom": 48, "magnetic_order": "none"}, "notes_on_the_results": {"notes": ["At Cu3, a coarser mesh of k-points changes the gradient by 7%.", "By Löwdin's projections, Cu1's d orbitals hold 9.76 electrons, and dxy + dx²−y² − (dxz + dyz)/2 − dz² is +0.04, with z along the axis of Vzz; Cu2's d orbitals hold 9.74 electrons, and dxy + dx²−y² − (dxz + dyz)/2 − dz² is +0.02, with z along the axis of Vzz; Cu4's d orbitals hold 9.74 electrons, and dxy + dx²−y² − (dxz + dyz)/2 − dz² is +0.02, with z along the axis of Vzz. These counts move charge from anions to cations, so they compare only between sites with like neighbours, and to about 0.03 electron. A positive imbalance makes Vzz more positive, but uneven p orbitals, which aren't counted, often outweigh it.", "At Zn, Al1 and Al2, a coarser mesh of k-points may change the gradient by up to a quarter, or by 0.04 × 10²¹ V/m² where it is small."]}, "run_times": {"this_property": ["r²SCAN single point with electric field gradients, 2 runs (12 atoms): 24 s (616 k-points) and 51 s (1,320 k-points) on 16 vCPUs (AMD EPYC).", "r²SCAN single point (12 atoms, 616 k-points): 31 s on 16 vCPUs (AMD EPYC).", "Together these used 28 vCPU-minutes."]}}